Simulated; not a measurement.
{"formula": "SrRuO3", "space_group": "I4/mcm", "property": "thermal expansion", "method": {"name": "harmonic phonons by finite displacements in r²SCAN", "program": "Our DFT code for the forces and phonopy 4.13 for the interpolation, with our own scripts for the force constants and sums", "known_error": "In our tests of r²SCAN, 11 of 136 crystals with a measured structure had an imaginary mode, and in 7 crystals whose lowest mode was at 20i to 73i cm⁻¹, VASP's lay within 9 cm⁻¹ of it."}, "notes": ["The electrons are smeared by 0.15 eV, which weakens any anomaly that comes from the Fermi surface.", "The k-points can move a metal's low modes far: in our tests a denser mesh raised one by half in one metal, and made a large imaginary one real in another.", "The spectrum is that of this magnetic state, and weak moments that the real metal lacks could hide an instability.", "The remaining notes are on the crystal's structure and ground state.", "A real form can lie above another if it is made at high pressure or temperature. DFT can also misrank two forms, as r²SCAN puts rutile above anatase, and hcp Co above bcc.", "Without a U, r²SCAN can turn an insulating oxide or halide with moments into a metal.", "r²SCAN can give a metal moments that are too large, or that the real one lacks, and can choose the wrong order."], "caution": "Some of these results are doubtful; see the notes after them.", "structure": {"cell": {"a": 5.519, "c": 7.965}, "sites": [["Sr", "4b", 0, 0.5, 0.25], ["Ru", "4c", 0, 0, 0], ["O", "4a", 0, 0, 0.25], ["O", "8h", 0.2059, 0.7059, 0]], "relaxed_in": "r²SCAN", "starting_structure": "a calculated one from the Materials Project"}, "values": {"mean_linear_expansion_at_300_K_1e-6_per_K": null}, "ground_state": {"method": "r²SCAN", "program": "our DFT code", "energy_above_hull_meV_per_atom": 6, "magnetic_order": "ferromagnetic"}, "notes_on_the_results": {"notes": ["No expansion was calculated, since the quasi-harmonic approximation needs every phonon to be real.", "The imaginary modes weren't calculated again with more k-points, although too few can make one where the bands are steep.", "There are imaginary modes at 2 of the 4 wavevectors that were calculated. The lowest calculated mode is 90i cm⁻¹ at Γ. It has 95% of its kinetic energy on O. O moves furthest. So in r²SCAN the crystal would distort at 0 K, but that functional can invent such a mode in a magnetic metal. In our test it gave a stable ferromagnet (hcp Co) a mode of about 250i cm⁻¹ in two codes, where PBEsol has a real one at 266 cm⁻¹.", "The remaining notes are on the crystal's structure and ground state.", "The crystal lies 6 meV per atom above another structure of this formula, one from the Materials Project in space group Pnma.", "The Ru ions lie on a symmetry axis and, by a rough count from the net moment, may have their d level partly filled, and no run started from a Jahn–Teller distortion that alternates from ion to ion. So r²SCAN could have missed a gap that needs such a distortion, or an order of the orbitals or charges.", "The ground state leaves out spin–orbit coupling, which is strong on Ru, and can change or remove the moments, and with them the order and any gap."]}, "run_times": {"this_property": ["Our DFT code, r²SCAN single point (10 atoms, 8×8×8 k-mesh, spin-polarised): 22 s on 4 vCPUs (AMD EPYC).", "Our DFT code, r²SCAN single point, 25 runs (spin-polarised): from 25 s (10 atoms, 8×8×8 k-mesh) to 82 s (20 atoms, 256 k-points) on 16 vCPUs, summing to 21 min.", "phonopy, phonon spectrum and thermal properties from given force constants (10 atoms): 2 s on 4 vCPUs (AMD EPYC).", "phonopy, phonon density of states from given force constants (10 atoms): 2 s on 4 vCPUs (AMD EPYC).", "Together these used 5.5 vCPU-hours."]}}